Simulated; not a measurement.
{"material": "amorphous Si₀.₅Zr₀.₅O₁.₄₅N₀.₃₆ on GaN", "family": "amorphous insulators on GaN and silicon carbide", "design": {"channel": "GaN", "host": "Zr", "guest": "Si", "share": 0.5, "nitrogen": 0.2}, "what": "one periodic stack of amorphous Si₀.₅Zr₀.₅O₁.₄₅N₀.₃₆ and GaN(0001), with two interfaces", "formula": "Ga120Zr20H18N136O65Si20", "method": "Quenched from the melt with the learned potential PET-MAD, and partly relaxed in r²SCAN with the channel's inner planes held. The barriers use this stack's line-up, HSE06 edges for the channel, and dielectric-dependent PBE0 edges for the vibrating glass. The channel is two mirrored halves, whose backs are capped with hydrogen and face each other across a gap.", "check_against_measurements": {"summary": "Barriers for holes were compared with 18 photoemission values from three groups, mostly of simple oxides on GaN. A change of insulator within one group's values was 0.63 eV off, against 1.03 eV for predicting no change, but among the metal oxides alone it was hardly better than predicting no change. Barriers for electrons failed the same check (1.6 eV off, no better than no change), and oxynitrides, the interface's own dipole and the other properties are unchecked.", "properties": {"barrier for holes": {"bar": "missed, with an error in a change of 0.63 eV, where 0.5 was allowed and predicting no change gives 1.03", "least_change_taken_as_resolved": "0.65 eV"}}, "failed": {"barrier for electrons": "an error in a change of 1.63 eV, against a bar of 0.50 and 1.60 for predicting no change"}}, "known_limit": "Against 12 measured cases on GaN and SiC, ten of this method's conduction edges were within about 0.8 eV, as often high as low. MgO's was about 3 eV too low, and that of an oxide of Al and Ti 1.5 eV too high. So a change in the barrier for electrons between insulators was no better than predicting none.", "caveats": ["By our own rule, a cell is partly crystallised if its cations' strongest Bragg peak is over half a perfect crystal's. Glassy ones have 0.15 to 0.4 of it, and some lie between.", "The hybrid's gaps of these glasses can miss those of real films by about 2 eV either way. Silica's is 9.9 eV against a measured 8.9 (Afanas'ev and Stesmans, 2000), and MgO's barriers on GaN are 2.3 eV for holes and 0.1 for electrons, against a measured 1.2 and 2.8 (Supardan and colleagues, 2019)."], "against_photoemission": "This very pair wasn't compared. In the check's SiO₂ on GaN, the barrier for holes is within 0.1 eV of the median of 2 series of measurements (whose values span 1.2 eV). In the check's ZrO₂ on GaN, the insulator's conduction edge over the channel's valence edge is 0.32 eV below one group's measured value, and the barrier for holes is 0.75 eV above one group's measured value. Nitrogen moves the valence edge, and this design may miss by another amount.", "quench_ps": 13.8, "partly_crystallised": false, "strongest_bragg_peak_of_the_cations": 0.187, "barriers_ev": {"electrons": 2.26, "holes": 0.336}, "r2scan_gap_at_one_k_point_ev": 1.733, "largest_force_left_ev_angstrom": 0.078, "structure_from_learned_potential": {"lattice_angstrom": [[9.567, 5.524, 0.0], [-9.567, 5.524, 0.0], [0.0, 0.0, 46.311]], "sites_fractional": [["Ga", 0.9943, 0.4968, 0.605], ["Ga", 0.1627, 0.832, 0.6062], ["Ga", 0.003, 0.0058, 0.6089], ["Ga", 0.1652, 0.3329, 0.6008], ["Ga", 0.3285, 0.6594, 0.6099], ["Ga", 0.3319, 0.1703, 0.6054], ["Ga", 0.4982, 0.5001, 0.6008], ["Ga", 0.6646, 0.8307, 0.6058], ["Ga", 0.4943, 0.9959, 0.5988], ["Ga", 0.6565, 0.3313, 0.6052], ["Ga", 0.8311, 0.6634, 0.6091], ["Ga", 0.825, 0.1662, 0.6067], ["N", 0.1653, 0.6635, 0.5933], ["N", 0.3294, 0.9997, 0.5923], ["N", 0.1635, 0.1639, 0.5901], ["N", 0.3313, 0.5024, 0.59], ["N", 0.4937, 0.8283, 0.5924], ["N", 0.4947, 0.332, 0.5896], ["N", 0.6709, 0.6691, 0.591], ["N", 0.8313, 0.0021, 0.5946], ["N", 0.6612, 0.1644, 0.5914], ["N", 0.8282, 0.4961, 0.592], ["N", 0.9955, 0.8345, 0.5937], ["N", 0.9918, 0.329, 0.5919], ["Ga", 0.1674, 0.6662, 0.5506], ["Ga", 0.331, 0.0, 0.5492], ["Ga", 0.1659, 0.1651, 0.5491], ["Ga", 0.3333, 0.5013, 0.5487], ["Ga", 0.4988, 0.8302, 0.5495], ["Ga", 0.4992, 0.3327, 0.5486], ["Ga", 0.669, 0.6676, 0.5495], ["Ga", 0.8342, 0.0006, 0.5509], ["Ga", 0.6677, 0.168, 0.5489], ["Ga", 0.8328, 0.5005, 0.55], ["Ga", 0.9983, 0.8335, 0.551], ["Ga", 0.9982, 0.3329, 0.5494], ["N", 0.0, 0.5, 0.536], ["N", 0.1667, 0.8333, 0.536], ["N", 0.0, 0.0, 0.536], ["N", 0.1667, 0.3333, 0.536], ["N", 0.3333, 0.6667, 0.536], ["N", 0.3333, 0.1667, 0.536], ["N", 0.5, 0.5, 0.536], ["N", 0.6667, 0.8333, 0.536], ["N", 0.5, 0.0, 0.536], ["N", 0.6667, 0.3333, 0.536], ["N", 0.8333, 0.6667, 0.536], ["N", 0.8333, 0.1667, 0.536], ["Ga", 0.0, 0.5, 0.4937], ["Ga", 0.1667, 0.8333, 0.4937], ["Ga", 0.0, 0.0, 0.4937], ["Ga", 0.1667, 0.3333, 0.4937], ["Ga", 0.3333, 0.6667, 0.4937], ["Ga", 0.3333, 0.1667, 0.4937], ["Ga", 0.5, 0.5, 0.4937], ["Ga", 0.6667, 0.8333, 0.4937], ["Ga", 0.5, 0.0, 0.4937], ["Ga", 0.6667, 0.3333, 0.4937], ["Ga", 0.8333, 0.6667, 0.4937], ["Ga", 0.8333, 0.1667, 0.4937], ["N", 0.1667, 0.6667, 0.4799], ["N", 0.3333, 1.0, 0.4799], ["N", 0.1667, 0.1667, 0.4799], ["N", 0.3333, 0.5, 0.4799], ["N", 0.5, 0.8333, 0.4799], ["N", 0.5, 0.3333, 0.4799], ["N", 0.6667, 0.6667, 0.4799], ["N", 0.8333, 1.0, 0.4799], ["N", 0.6667, 0.1667, 0.4799], ["N", 0.8333, 0.5, 0.4799], ["N", 0.0, 0.8333, 0.4799], ["N", 1.0, 0.3333, 0.4799], ["Ga", 0.1667, 0.6667, 0.4376], ["Ga", 0.3333, 1.0, 0.4376], ["Ga", 0.1667, 0.1667, 0.4376], ["Ga", 0.3333, 0.5, 0.4376], ["Ga", 0.5, 0.8333, 0.4376], ["Ga", 0.5, 0.3333, 0.4376], ["Ga", 0.6667, 0.6667, 0.4376], ["Ga", 0.8333, 1.0, 0.4376], ["Ga", 0.6667, 0.1667, 0.4376], ["Ga", 0.8333, 0.5, 0.4376], ["Ga", 0.0, 0.8333, 0.4376], ["Ga", 1.0, 0.3333, 0.4376], ["N", 0.0, 0.5, 0.4238], ["N", 0.1667, 0.8333, 0.4238], ["N", 0.0, 0.0, 0.4238], ["N", 0.1667, 0.3333, 0.4238], ["N", 0.3333, 0.6667, 0.4238], ["N", 0.3333, 0.1667, 0.4238], ["N", 0.5, 0.5, 0.4238], ["N", 0.6667, 0.8333, 0.4238], ["N", 0.5, 0.0, 0.4238], ["N", 0.6667, 0.3333, 0.4238], ["N", 0.8333, 0.6667, 0.4238], ["N", 0.8333, 0.1667, 0.4238], ["Ga", 0.0, 0.5, 0.3815], ["Ga", 0.1667, 0.8333, 0.3815], ["Ga", 0.0, 0.0, 0.3815], ["Ga", 0.1667, 0.3333, 0.3815], ["Ga", 0.3333, 0.6667, 0.3815], ["Ga", 0.3333, 0.1667, 0.3815], ["Ga", 0.5, 0.5, 0.3815], ["Ga", 0.6667, 0.8333, 0.3815], ["Ga", 0.5, 0.0, 0.3815], ["Ga", 0.6667, 0.3333, 0.3815], ["Ga", 0.8333, 0.6667, 0.3815], ["Ga", 0.8333, 0.1667, 0.3815], ["N", 0.1667, 0.6667, 0.3677], ["N", 0.3333, 1.0, 0.3677], ["N", 0.1667, 0.1667, 0.3677], ["N", 0.3333, 0.5, 0.3677], ["N", 0.5, 0.8333, 0.3677], ["N", 0.5, 0.3333, 0.3677], ["N", 0.6667, 0.6667, 0.3677], ["N", 0.8333, 1.0, 0.3677], ["N", 0.6667, 0.1667, 0.3677], ["N", 0.8333, 0.5, 0.3677], ["N", 0.0, 0.8333, 0.3677], ["N", 1.0, 0.3333, 0.3677], ["H", 0.3333, 1.0, 0.3457], ["H", 0.1667, 0.1667, 0.3457], ["H", 0.3333, 0.5, 0.3457], ["H", 0.5, 0.8333, 0.3457], ["H", 0.6667, 0.6667, 0.3457], ["H", 0.6667, 0.1667, 0.3457], ["H", 0.8333, 0.5, 0.3457], ["H", 0.0, 0.8333, 0.3457], ["H", 1.0, 0.3333, 0.3457], ["Ga", 0.0045, 0.5065, 1.0], ["Ga", 0.1723, 0.8428, 0.9988], ["Ga", 0.0102, 0.01, 0.9991], ["Ga", 0.1723, 0.3411, 0.0018], ["Ga", 0.3393, 0.675, 0.0016], ["Ga", 0.3386, 0.1758, 0.0047], ["Ga", 0.5077, 0.5057, 0.0017], ["Ga", 0.6646, 0.8344, 0.0024], ["Ga", 0.4962, 0.005, 0.9993], ["Ga", 0.6732, 0.336, 0.9991], ["Ga", 0.841, 0.6783, 0.9927], ["Ga", 0.8348, 0.1629, 0.0007], ["N", 0.1678, 0.6728, 0.0138], ["N", 0.3345, 0.0046, 0.0159], ["N", 0.1694, 0.1757, 0.016], ["N", 0.3398, 0.5062, 0.0147], ["N", 0.5003, 0.8422, 0.015], ["N", 0.512, 0.3408, 0.0149], ["N", 0.6771, 0.6721, 0.0133], ["N", 0.8367, 0.0, 0.014], ["N", 0.6708, 0.1682, 0.0133], ["N", 0.8378, 0.5096, 0.0111], ["N", 0.0019, 0.8382, 0.0117], ["N", 0.9997, 0.3353, 0.0127], ["Ga", 0.1667, 0.6682, 0.0559], ["Ga", 0.3333, 0.9992, 0.0568], ["Ga", 0.1662, 0.1671, 0.0571], ["Ga", 0.3345, 0.5009, 0.0566], ["Ga", 0.4997, 0.8349, 0.0565], ["Ga", 0.5024, 0.3346, 0.0567], ["Ga", 0.6698, 0.6675, 0.0555], ["Ga", 0.8343, 1.0, 0.0561], ["Ga", 0.6665, 0.1664, 0.0557], ["Ga", 0.8338, 0.5026, 0.0546], ["Ga", 0.9995, 0.8331, 0.0545], ["Ga", 0.9997, 0.3335, 0.0559], ["N", 0.0, 0.5, 0.0699], ["N", 0.1667, 0.8333, 0.0699], ["N", 0.0, 0.0, 0.0699], ["N", 0.1667, 0.3333, 0.0699], ["N", 0.3333, 0.6667, 0.0699], ["N", 0.3333, 0.1667, 0.0699], ["N", 0.5, 0.5, 0.0699], ["N", 0.6667, 0.8333, 0.0699], ["N", 0.5, 0.0, 0.0699], ["N", 0.6667, 0.3333, 0.0699], ["N", 0.8333, 0.6667, 0.0699], ["N", 0.8333, 0.1667, 0.0699], ["Ga", 0.0, 0.5, 0.1122], ["Ga", 0.1667, 0.8333, 0.1122], ["Ga", 0.0, 0.0, 0.1122], ["Ga", 0.1667, 0.3333, 0.1122], ["Ga", 0.3333, 0.6667, 0.1122], ["Ga", 0.3333, 0.1667, 0.1122], ["Ga", 0.5, 0.5, 0.1122], ["Ga", 0.6667, 0.8333, 0.1122], ["Ga", 0.5, 0.0, 0.1122], ["Ga", 0.6667, 0.3333, 0.1122], ["Ga", 0.8333, 0.6667, 0.1122], ["Ga", 0.8333, 0.1667, 0.1122], ["N", 0.1667, 0.6667, 0.126], ["N", 0.3333, 1.0, 0.126], ["N", 0.1667, 0.1667, 0.126], ["N", 0.3333, 0.5, 0.126], ["N", 0.5, 0.8333, 0.126], ["N", 0.5, 0.3333, 0.126], ["N", 0.6667, 0.6667, 0.126], ["N", 0.8333, 1.0, 0.126], ["N", 0.6667, 0.1667, 0.126], ["N", 0.8333, 0.5, 0.126], ["N", 0.0, 0.8333, 0.126], ["N", 1.0, 0.3333, 0.126], ["Ga", 0.1667, 0.6667, 0.1682], ["Ga", 0.3333, 1.0, 0.1682], ["Ga", 0.1667, 0.1667, 0.1682], ["Ga", 0.3333, 0.5, 0.1682], ["Ga", 0.5, 0.8333, 0.1682], ["Ga", 0.5, 0.3333, 0.1682], ["Ga", 0.6667, 0.6667, 0.1682], ["Ga", 0.8333, 1.0, 0.1682], ["Ga", 0.6667, 0.1667, 0.1682], ["Ga", 0.8333, 0.5, 0.1682], ["Ga", 0.0, 0.8333, 0.1682], ["Ga", 1.0, 0.3333, 0.1682], ["N", 0.0, 0.5, 0.1821], ["N", 0.1667, 0.8333, 0.1821], ["N", 0.0, 0.0, 0.1821], ["N", 0.1667, 0.3333, 0.1821], ["N", 0.3333, 0.6667, 0.1821], ["N", 0.3333, 0.1667, 0.1821], ["N", 0.5, 0.5, 0.1821], ["N", 0.6667, 0.8333, 0.1821], ["N", 0.5, 0.0, 0.1821], ["N", 0.6667, 0.3333, 0.1821], ["N", 0.8333, 0.6667, 0.1821], ["N", 0.8333, 0.1667, 0.1821], ["Ga", 0.0, 0.5, 0.2243], ["Ga", 0.1667, 0.8333, 0.2243], ["Ga", 0.0, 0.0, 0.2243], ["Ga", 0.1667, 0.3333, 0.2243], ["Ga", 0.3333, 0.6667, 0.2243], ["Ga", 0.3333, 0.1667, 0.2243], ["Ga", 0.5, 0.5, 0.2243], ["Ga", 0.6667, 0.8333, 0.2243], ["Ga", 0.5, 0.0, 0.2243], ["Ga", 0.6667, 0.3333, 0.2243], ["Ga", 0.8333, 0.6667, 0.2243], ["Ga", 0.8333, 0.1667, 0.2243], ["N", 0.1667, 0.6667, 0.2381], ["N", 0.3333, 1.0, 0.2381], ["N", 0.1667, 0.1667, 0.2381], ["N", 0.3333, 0.5, 0.2381], ["N", 0.5, 0.8333, 0.2381], ["N", 0.5, 0.3333, 0.2381], ["N", 0.6667, 0.6667, 0.2381], ["N", 0.8333, 1.0, 0.2381], ["N", 0.6667, 0.1667, 0.2381], ["N", 0.8333, 0.5, 0.2381], ["N", 0.0, 0.8333, 0.2381], ["N", 1.0, 0.3333, 0.2381], ["H", 0.3333, 1.0, 0.2602], ["H", 0.1667, 0.1667, 0.2602], ["H", 0.3333, 0.5, 0.2602], ["H", 0.5, 0.8333, 0.2602], ["H", 0.6667, 0.6667, 0.2602], ["H", 0.6667, 0.1667, 0.2602], ["H", 0.8333, 0.5, 0.2602], ["H", 0.0, 0.8333, 0.2602], ["H", 1.0, 0.3333, 0.2602], ["O", 0.0289, 0.5066, 0.9581], ["Si", 0.3286, 0.0392, 0.9502], ["O", 0.718, 0.1827, 0.8223], ["O", 0.1293, 0.6034, 0.6939], ["N", 0.3466, 0.6248, 0.6498], ["O", 0.9518, 0.6089, 0.7942], ["O", 0.8105, 0.0728, 0.7828], ["O", 0.5909, 0.9216, 0.9177], ["O", 0.7894, 0.8832, 0.8388], ["O", 0.0512, 0.3718, 0.8703], ["O", 0.3153, 0.3225, 0.8316], ["N", 0.3022, 0.0863, 0.9144], ["Zr", 0.6608, 0.1446, 0.9372], ["Si", 0.886, 0.7883, 0.9199], ["Zr", 0.4731, 0.9316, 0.8841], ["N", 0.259, 0.8315, 0.8864], ["O", 0.0416, 0.8803, 0.9057], ["O", 0.628, 0.4374, 0.9173], ["Si", 0.0533, 0.895, 0.7303], ["Si", 0.5538, 0.6548, 0.7818], ["O", 0.237, 0.6024, 0.8422], ["Si", 0.5174, 0.0132, 0.7201], ["N", 0.8319, 0.6286, 0.6495], ["Zr", 0.4737, 0.5141, 0.7264], ["O", 0.6039, 0.7984, 0.9655], ["O", 0.3096, 0.6569, 0.9629], ["Si", 0.6372, 0.8156, 0.9326], ["Zr", 0.8289, 0.0805, 0.8288], ["Si", 0.8996, 0.3418, 0.667], ["N", 0.5212, 0.0872, 0.6872], ["Zr", 0.7623, 0.9229, 0.7537], ["O", 0.5603, 0.1431, 0.8999], ["Si", 0.9612, 0.4722, 0.7825], ["O", 0.4447, 0.6777, 0.8011], ["O", 0.4664, 0.0191, 0.8443], ["O", 0.0363, 0.1683, 0.8286], ["O", 0.5491, 0.3959, 0.7065], ["O", 0.2045, 0.5351, 0.9146], ["O", 0.9336, 0.9376, 0.737], ["Zr", 0.0207, 0.688, 0.6707], ["O", 0.0035, 0.4038, 0.8089], ["N", 0.4811, 0.0423, 0.9591], ["N", 0.6029, 0.3045, 0.6439], ["N", 0.8128, 0.8951, 0.9257], ["Si", 0.182, 0.1963, 0.6561], ["O", 0.5761, 0.29, 0.8542], ["O", 0.0891, 0.824, 0.7579], ["O", 0.6606, 0.0213, 0.7338], ["N", 0.728, 0.7752, 0.7848], ["O", 0.1582, 0.8195, 0.6451], ["Si", 0.0657, 0.7768, 0.7924], ["Si", 0.8181, 0.7829, 0.815], ["O", 0.5146, 0.4788, 0.8672], ["Si", 0.5275, 0.503, 0.9294], ["O", 0.7828, 0.2008, 0.6477], ["O", 0.0343, 0.0577, 0.6474], ["Si", 0.1838, 0.5221, 0.9489], ["Zr", 0.2299, 0.6617, 0.7303], ["O", 0.1823, 0.3773, 0.9602], ["O", 0.9955, 0.178, 0.9136], ["O", 0.2146, 0.3856, 0.7849], ["Zr", 0.395, 0.8146, 0.8189], ["Zr", 0.1601, 0.0847, 0.8234], ["O", 0.9911, 0.4784, 0.646], ["Si", 0.5114, 0.6586, 0.6566], ["O", 0.5223, 0.5046, 0.9629], ["Zr", 0.5338, 0.4199, 0.8251], ["N", 0.7041, 0.6214, 0.8297], ["Si", 0.5736, 0.1742, 0.8318], ["Si", 0.6418, 0.2129, 0.6674], ["O", 0.0888, 0.5469, 0.7589], ["Si", 0.1968, 0.9477, 0.8915], ["Zr", 0.2117, 0.2159, 0.9392], ["O", 0.3883, 0.8523, 0.7228], ["O", 0.2383, 0.2829, 0.6864], ["Zr", 0.478, 0.278, 0.8928], ["O", 0.1984, 0.8891, 0.96], ["O", 0.553, 0.7044, 0.7471], ["O", 0.7214, 0.3294, 0.9597], ["O", 0.7771, 0.3515, 0.6852], ["N", 0.3319, 0.1833, 0.965], ["O", 0.8121, 0.111, 0.9581], ["N", 0.8628, 0.6771, 0.949], ["Zr", 0.8568, 0.4985, 0.9318], ["O", 0.5138, 0.8076, 0.8592], ["O", 0.5608, 0.6582, 0.9159], ["Zr", 0.1463, 0.6043, 0.8815], ["O", 0.5401, 0.2357, 0.8029], ["O", 0.5211, 0.5241, 0.6405], ["O", 0.2184, 0.8109, 0.8045], ["O", 0.0018, 0.3149, 0.6857], ["O", 0.3032, 0.5331, 0.717], ["O", 0.1977, 0.0244, 0.7182], ["Zr", 0.1666, 0.4039, 0.8268], ["Zr", 0.6535, 0.1525, 0.7738], ["N", 0.0348, 0.0672, 0.9604], ["O", 0.8157, 0.3498, 0.769], ["O", 0.3333, 0.3122, 0.7409], ["O", 0.7944, 0.7012, 0.8914], ["O", 0.9674, 0.5748, 0.8962], ["N", 0.4976, 0.1261, 0.7432], ["O", 0.5273, 0.9558, 0.7925], ["O", 0.5555, 0.6223, 0.688], ["O", 0.8188, 0.1253, 0.8705], ["O", 0.9968, 0.775, 0.7055], ["Si", 0.3193, 0.3302, 0.7763], ["O", 0.213, 0.0355, 0.8612], ["Zr", 0.6446, 0.6876, 0.8666], ["Zr", 0.6468, 0.4823, 0.6672], ["Zr", 0.2035, 0.4561, 0.6775], ["O", 0.1708, 0.3274, 0.6401], ["O", 0.2629, 0.1681, 0.7867], ["O", 0.6339, 0.8055, 0.6445], ["Zr", 0.39, 0.1834, 0.7175], ["Si", 0.9087, 0.059, 0.9399], ["N", 0.4934, 0.4758, 0.7799], ["Si", 0.9301, 0.252, 0.8909], ["N", 0.9981, 0.8677, 0.8104], ["O", 0.3812, 0.3788, 0.9149], ["O", 0.3081, 0.1769, 0.6439], ["O", 0.8465, 0.3034, 0.912]]}, "structure_after_r2scan": {"lattice_angstrom": [[9.567, 5.524, 0.0], [-9.567, 5.524, 0.0], [0.0, 0.0, 46.311]], "sites_fractional": [["Ga", 0.994, 0.4942, 0.6052], ["Ga", 0.1622, 0.8294, 0.6068], ["Ga", 0.0025, 0.0031, 0.609], ["Ga", 0.1653, 0.3305, 0.6013], ["Ga", 0.3284, 0.6567, 0.6105], ["Ga", 0.332, 0.1677, 0.6057], ["Ga", 0.4977, 0.4977, 0.601], ["Ga", 0.6641, 0.8277, 0.6063], ["Ga", 0.4943, 0.9943, 0.5995], ["Ga", 0.6566, 0.3287, 0.6055], ["Ga", 0.8302, 0.66, 0.6098], ["Ga", 0.8249, 0.1639, 0.6065], ["N", 0.1651, 0.6611, 0.5935], ["N", 0.3288, 0.9972, 0.5924], ["N", 0.1634, 0.1618, 0.5902], ["N", 0.331, 0.5, 0.5903], ["N", 0.4937, 0.8265, 0.5928], ["N", 0.4946, 0.3299, 0.5898], ["N", 0.6704, 0.6666, 0.5912], ["N", 0.8308, 0.9994, 0.5946], ["N", 0.6614, 0.1624, 0.5914], ["N", 0.8283, 0.4939, 0.5921], ["N", 0.9952, 0.8319, 0.594], ["N", 0.9923, 0.327, 0.592], ["Ga", 0.1674, 0.6659, 0.5509], ["Ga", 0.331, 0.9998, 0.5494], ["Ga", 0.1659, 0.165, 0.5492], ["Ga", 0.3332, 0.5011, 0.549], ["Ga", 0.4987, 0.8301, 0.5499], ["Ga", 0.4991, 0.3325, 0.5488], ["Ga", 0.6692, 0.6674, 0.5497], ["Ga", 0.834, 0.0001, 0.551], ["Ga", 0.6674, 0.1677, 0.549], ["Ga", 0.8328, 0.5004, 0.5503], ["Ga", 0.9982, 0.833, 0.5513], ["Ga", 0.9984, 0.3328, 0.5496], ["N", 0.0, 0.5, 0.536], ["N", 0.1667, 0.8333, 0.536], ["N", 0.0, 0.0, 0.536], ["N", 0.1667, 0.3333, 0.536], ["N", 0.3333, 0.6667, 0.536], ["N", 0.3333, 0.1667, 0.536], ["N", 0.5, 0.5, 0.536], ["N", 0.6667, 0.8333, 0.536], ["N", 0.5, 0.0, 0.536], ["N", 0.6667, 0.3333, 0.536], ["N", 0.8333, 0.6667, 0.536], ["N", 0.8333, 0.1667, 0.536], ["Ga", 0.0, 0.5, 0.4937], ["Ga", 0.1667, 0.8333, 0.4937], ["Ga", 0.0, 0.0, 0.4937], ["Ga", 0.1667, 0.3333, 0.4937], ["Ga", 0.3333, 0.6667, 0.4937], ["Ga", 0.3333, 0.1667, 0.4937], ["Ga", 0.5, 0.5, 0.4937], ["Ga", 0.6667, 0.8333, 0.4937], ["Ga", 0.5, 0.0, 0.4937], ["Ga", 0.6667, 0.3333, 0.4937], ["Ga", 0.8333, 0.6667, 0.4937], ["Ga", 0.8333, 0.1667, 0.4937], ["N", 0.1667, 0.6667, 0.4799], ["N", 0.3333, 1.0, 0.4799], ["N", 0.1667, 0.1667, 0.4799], ["N", 0.3333, 0.5, 0.4799], ["N", 0.5, 0.8333, 0.4799], ["N", 0.5, 0.3333, 0.4799], ["N", 0.6667, 0.6667, 0.4799], ["N", 0.8333, 1.0, 0.4799], ["N", 0.6667, 0.1667, 0.4799], ["N", 0.8333, 0.5, 0.4799], ["N", 0.0, 0.8333, 0.4799], ["N", 1.0, 0.3333, 0.4799], ["Ga", 0.1667, 0.6667, 0.4376], ["Ga", 0.3333, 1.0, 0.4376], ["Ga", 0.1667, 0.1667, 0.4376], ["Ga", 0.3333, 0.5, 0.4376], ["Ga", 0.5, 0.8333, 0.4376], ["Ga", 0.5, 0.3333, 0.4376], ["Ga", 0.6667, 0.6667, 0.4376], ["Ga", 0.8333, 1.0, 0.4376], ["Ga", 0.6667, 0.1667, 0.4376], ["Ga", 0.8333, 0.5, 0.4376], ["Ga", 0.0, 0.8333, 0.4376], ["Ga", 1.0, 0.3333, 0.4376], ["N", 0.0, 0.5, 0.4238], ["N", 0.1667, 0.8333, 0.4238], ["N", 0.0, 0.0, 0.4238], ["N", 0.1667, 0.3333, 0.4238], ["N", 0.3333, 0.6667, 0.4238], ["N", 0.3333, 0.1667, 0.4238], ["N", 0.5, 0.5, 0.4238], ["N", 0.6667, 0.8333, 0.4238], ["N", 0.5, 0.0, 0.4238], ["N", 0.6667, 0.3333, 0.4238], ["N", 0.8333, 0.6667, 0.4238], ["N", 0.8333, 0.1667, 0.4238], ["Ga", 0.0, 0.5, 0.3815], ["Ga", 0.1667, 0.8333, 0.3815], ["Ga", 0.0, 0.0, 0.3815], ["Ga", 0.1667, 0.3333, 0.3815], ["Ga", 0.3333, 0.6667, 0.3815], ["Ga", 0.3333, 0.1667, 0.3815], ["Ga", 0.5, 0.5, 0.3815], ["Ga", 0.6667, 0.8333, 0.3815], ["Ga", 0.5, 0.0, 0.3815], ["Ga", 0.6667, 0.3333, 0.3815], ["Ga", 0.8333, 0.6667, 0.3815], ["Ga", 0.8333, 0.1667, 0.3815], ["N", 0.1667, 0.6667, 0.3677], ["N", 0.3333, 1.0, 0.3677], ["N", 0.1667, 0.1667, 0.3677], ["N", 0.3333, 0.5, 0.3677], ["N", 0.5, 0.8333, 0.3677], ["N", 0.5, 0.3333, 0.3677], ["N", 0.6667, 0.6667, 0.3677], ["N", 0.8333, 1.0, 0.3677], ["N", 0.6667, 0.1667, 0.3677], ["N", 0.8333, 0.5, 0.3677], ["N", 0.0, 0.8333, 0.3677], ["N", 1.0, 0.3333, 0.3677], ["H", 0.3333, 1.0, 0.3457], ["H", 0.1667, 0.1667, 0.3457], ["H", 0.3333, 0.5, 0.3457], ["H", 0.5, 0.8333, 0.3457], ["H", 0.6667, 0.6667, 0.3457], ["H", 0.6667, 0.1667, 0.3457], ["H", 0.8333, 0.5, 0.3457], ["H", 0.0, 0.8333, 0.3457], ["H", 1.0, 0.3333, 0.3457], ["Ga", 0.0052, 0.5054, 0.9997], ["Ga", 0.1727, 0.8419, 0.9991], ["Ga", 0.0099, 0.0089, 0.9994], ["Ga", 0.1729, 0.3402, 0.0015], ["Ga", 0.3395, 0.674, 0.0013], ["Ga", 0.3384, 0.1751, 0.0043], ["Ga", 0.5083, 0.505, 0.0015], ["Ga", 0.6646, 0.833, 0.0024], ["Ga", 0.4964, 0.0049, 0.9994], ["Ga", 0.6741, 0.3354, 0.9989], ["Ga", 0.8415, 0.6763, 0.9928], ["Ga", 0.8352, 0.1619, 0.0005], ["N", 0.1682, 0.6719, 0.0138], ["N", 0.3348, 0.0045, 0.016], ["N", 0.17, 0.1755, 0.016], ["N", 0.3405, 0.5055, 0.0146], ["N", 0.5005, 0.8414, 0.0149], ["N", 0.5123, 0.3399, 0.0147], ["N", 0.6774, 0.671, 0.0134], ["N", 0.8363, 0.9991, 0.014], ["N", 0.6716, 0.1678, 0.0133], ["N", 0.839, 0.5086, 0.0111], ["N", 0.0023, 0.8372, 0.0118], ["N", 0.0004, 0.3345, 0.0127], ["Ga", 0.1667, 0.6681, 0.0558], ["Ga", 0.3333, 0.9994, 0.0568], ["Ga", 0.1663, 0.1673, 0.057], ["Ga", 0.3346, 0.5008, 0.0564], ["Ga", 0.4995, 0.8349, 0.0564], ["Ga", 0.5024, 0.3345, 0.0564], ["Ga", 0.6697, 0.6672, 0.0554], ["Ga", 0.8341, 0.9998, 0.0561], ["Ga", 0.6666, 0.1664, 0.0556], ["Ga", 0.8339, 0.5025, 0.0545], ["Ga", 0.9994, 0.8328, 0.0545], ["Ga", 0.9997, 0.3334, 0.0558], ["N", 0.0, 0.5, 0.0699], ["N", 0.1667, 0.8333, 0.0699], ["N", 0.0, 0.0, 0.0699], ["N", 0.1667, 0.3333, 0.0699], ["N", 0.3333, 0.6667, 0.0699], ["N", 0.3333, 0.1667, 0.0699], ["N", 0.5, 0.5, 0.0699], ["N", 0.6667, 0.8333, 0.0699], ["N", 0.5, 0.0, 0.0699], ["N", 0.6667, 0.3333, 0.0699], ["N", 0.8333, 0.6667, 0.0699], ["N", 0.8333, 0.1667, 0.0699], ["Ga", 0.0, 0.5, 0.1122], ["Ga", 0.1667, 0.8333, 0.1122], ["Ga", 0.0, 0.0, 0.1122], ["Ga", 0.1667, 0.3333, 0.1122], ["Ga", 0.3333, 0.6667, 0.1122], ["Ga", 0.3333, 0.1667, 0.1122], ["Ga", 0.5, 0.5, 0.1122], ["Ga", 0.6667, 0.8333, 0.1122], ["Ga", 0.5, 0.0, 0.1122], ["Ga", 0.6667, 0.3333, 0.1122], ["Ga", 0.8333, 0.6667, 0.1122], ["Ga", 0.8333, 0.1667, 0.1122], ["N", 0.1667, 0.6667, 0.126], ["N", 0.3333, 1.0, 0.126], ["N", 0.1667, 0.1667, 0.126], ["N", 0.3333, 0.5, 0.126], ["N", 0.5, 0.8333, 0.126], ["N", 0.5, 0.3333, 0.126], ["N", 0.6667, 0.6667, 0.126], ["N", 0.8333, 1.0, 0.126], ["N", 0.6667, 0.1667, 0.126], ["N", 0.8333, 0.5, 0.126], ["N", 0.0, 0.8333, 0.126], ["N", 1.0, 0.3333, 0.126], ["Ga", 0.1667, 0.6667, 0.1682], ["Ga", 0.3333, 1.0, 0.1682], ["Ga", 0.1667, 0.1667, 0.1682], ["Ga", 0.3333, 0.5, 0.1682], ["Ga", 0.5, 0.8333, 0.1682], ["Ga", 0.5, 0.3333, 0.1682], ["Ga", 0.6667, 0.6667, 0.1682], ["Ga", 0.8333, 1.0, 0.1682], ["Ga", 0.6667, 0.1667, 0.1682], ["Ga", 0.8333, 0.5, 0.1682], ["Ga", 0.0, 0.8333, 0.1682], ["Ga", 1.0, 0.3333, 0.1682], ["N", 0.0, 0.5, 0.1821], ["N", 0.1667, 0.8333, 0.1821], ["N", 0.0, 0.0, 0.1821], ["N", 0.1667, 0.3333, 0.1821], ["N", 0.3333, 0.6667, 0.1821], ["N", 0.3333, 0.1667, 0.1821], ["N", 0.5, 0.5, 0.1821], ["N", 0.6667, 0.8333, 0.1821], ["N", 0.5, 0.0, 0.1821], ["N", 0.6667, 0.3333, 0.1821], ["N", 0.8333, 0.6667, 0.1821], ["N", 0.8333, 0.1667, 0.1821], ["Ga", 0.0, 0.5, 0.2243], ["Ga", 0.1667, 0.8333, 0.2243], ["Ga", 0.0, 0.0, 0.2243], ["Ga", 0.1667, 0.3333, 0.2243], ["Ga", 0.3333, 0.6667, 0.2243], ["Ga", 0.3333, 0.1667, 0.2243], ["Ga", 0.5, 0.5, 0.2243], ["Ga", 0.6667, 0.8333, 0.2243], ["Ga", 0.5, 0.0, 0.2243], ["Ga", 0.6667, 0.3333, 0.2243], ["Ga", 0.8333, 0.6667, 0.2243], ["Ga", 0.8333, 0.1667, 0.2243], ["N", 0.1667, 0.6667, 0.2381], ["N", 0.3333, 1.0, 0.2381], ["N", 0.1667, 0.1667, 0.2381], ["N", 0.3333, 0.5, 0.2381], ["N", 0.5, 0.8333, 0.2381], ["N", 0.5, 0.3333, 0.2381], ["N", 0.6667, 0.6667, 0.2381], ["N", 0.8333, 1.0, 0.2381], ["N", 0.6667, 0.1667, 0.2381], ["N", 0.8333, 0.5, 0.2381], ["N", 0.0, 0.8333, 0.2381], ["N", 1.0, 0.3333, 0.2381], ["H", 0.3333, 1.0, 0.2602], ["H", 0.1667, 0.1667, 0.2602], ["H", 0.3333, 0.5, 0.2602], ["H", 0.5, 0.8333, 0.2602], ["H", 0.6667, 0.6667, 0.2602], ["H", 0.6667, 0.1667, 0.2602], ["H", 0.8333, 0.5, 0.2602], ["H", 0.0, 0.8333, 0.2602], ["H", 1.0, 0.3333, 0.2602], ["O", 0.0286, 0.5026, 0.958], ["Si", 0.3282, 0.0361, 0.95], ["O", 0.7149, 0.171, 0.8221], ["O", 0.1258, 0.592, 0.6942], ["N", 0.345, 0.6187, 0.6503], ["O", 0.9494, 0.5962, 0.7941], ["O", 0.8068, 0.0597, 0.7827], ["O", 0.5892, 0.915, 0.9182], ["O", 0.7875, 0.8716, 0.8384], ["O", 0.0498, 0.3623, 0.8703], ["O", 0.3153, 0.316, 0.8319], ["N", 0.3006, 0.0802, 0.9143], ["Zr", 0.6605, 0.1407, 0.9372], ["Si", 0.8852, 0.7829, 0.92], ["Zr", 0.4725, 0.9242, 0.8843], ["N", 0.2579, 0.8241, 0.8867], ["O", 0.0414, 0.8741, 0.9061], ["O", 0.6264, 0.4294, 0.9174], ["Si", 0.0528, 0.882, 0.7306], ["Si", 0.5528, 0.6441, 0.7819], ["O", 0.236, 0.5913, 0.8421], ["Si", 0.5146, 0.002, 0.7195], ["N", 0.8294, 0.6214, 0.65], ["Zr", 0.4709, 0.5029, 0.7271], ["O", 0.603, 0.7917, 0.9658], ["O", 0.3086, 0.6533, 0.9629], ["Si", 0.6365, 0.8097, 0.9327], ["Zr", 0.8253, 0.0682, 0.8284], ["Si", 0.8984, 0.3337, 0.6671], ["N", 0.522, 0.0783, 0.6868], ["Zr", 0.7609, 0.9118, 0.7533], ["O", 0.5588, 0.1357, 0.9], ["Si", 0.9586, 0.4593, 0.7826], ["O", 0.4454, 0.6668, 0.8018], ["O", 0.4636, 0.0081, 0.8442], ["O", 0.0337, 0.1558, 0.8285], ["O", 0.5503, 0.3889, 0.7068], ["O", 0.2048, 0.5316, 0.9143], ["O", 0.9347, 0.9248, 0.7381], ["Zr", 0.0192, 0.6789, 0.6708], ["O", 0.0002, 0.3913, 0.8091], ["N", 0.4816, 0.042, 0.9594], ["N", 0.6003, 0.2974, 0.644], ["N", 0.8123, 0.8894, 0.9264], ["Si", 0.1806, 0.1896, 0.6565], ["O", 0.572, 0.2776, 0.8539], ["O", 0.0908, 0.8104, 0.7578], ["O", 0.6562, 0.0091, 0.7336], ["N", 0.7266, 0.7648, 0.7844], ["O", 0.157, 0.8125, 0.6457], ["Si", 0.0641, 0.7638, 0.7924], ["Si", 0.8169, 0.771, 0.8146], ["O", 0.5164, 0.4704, 0.8673], ["Si", 0.5271, 0.4966, 0.9292], ["O", 0.7819, 0.1938, 0.6476], ["O", 0.0328, 0.0512, 0.6478], ["Si", 0.1833, 0.5185, 0.9485], ["Zr", 0.2268, 0.6518, 0.7308], ["O", 0.1831, 0.3744, 0.9601], ["O", 0.9933, 0.1713, 0.9137], ["O", 0.211, 0.3721, 0.7847], ["Zr", 0.3935, 0.8026, 0.8191], ["Zr", 0.1557, 0.0713, 0.823], ["O", 0.9896, 0.4712, 0.6462], ["Si", 0.5098, 0.652, 0.657], ["O", 0.5237, 0.4991, 0.9628], ["Zr", 0.5331, 0.4096, 0.825], ["N", 0.7022, 0.6108, 0.8295], ["Si", 0.5701, 0.1622, 0.8312], ["Si", 0.6406, 0.2049, 0.667], ["O", 0.0871, 0.5334, 0.7591], ["Si", 0.1957, 0.9404, 0.8915], ["Zr", 0.2102, 0.2109, 0.9385], ["O", 0.385, 0.8416, 0.7222], ["O", 0.2369, 0.2749, 0.6868], ["Zr", 0.4767, 0.27, 0.8924], ["O", 0.1993, 0.8866, 0.9605], ["O", 0.5493, 0.6931, 0.7473], ["O", 0.7246, 0.3263, 0.9599], ["O", 0.7759, 0.3429, 0.6852], ["N", 0.3302, 0.1804, 0.9647], ["O", 0.8093, 0.1051, 0.9583], ["N", 0.863, 0.6716, 0.9493], ["Zr", 0.8557, 0.4944, 0.9311], ["O", 0.5126, 0.7982, 0.8598], ["O", 0.5606, 0.6523, 0.916], ["Zr", 0.1446, 0.5966, 0.8807], ["O", 0.5383, 0.2253, 0.8024], ["O", 0.5202, 0.5176, 0.6406], ["O", 0.2159, 0.7975, 0.805], ["O", 0.0002, 0.3059, 0.6857], ["O", 0.2991, 0.5219, 0.7177], ["O", 0.1967, 0.0114, 0.7183], ["Zr", 0.1649, 0.3922, 0.8265], ["Zr", 0.6507, 0.1404, 0.7732], ["N", 0.0351, 0.0665, 0.9609], ["O", 0.8131, 0.3379, 0.7689], ["O", 0.3315, 0.3, 0.7409], ["O", 0.7926, 0.6944, 0.8918], ["O", 0.9662, 0.5673, 0.8957], ["N", 0.4938, 0.1142, 0.7427], ["O", 0.5248, 0.9455, 0.7926], ["O", 0.5507, 0.6141, 0.6884], ["O", 0.8167, 0.1143, 0.8704], ["O", 0.9927, 0.7604, 0.706], ["Si", 0.317, 0.3183, 0.7762], ["O", 0.2096, 0.0272, 0.8613], ["Zr", 0.6432, 0.6793, 0.8662], ["Zr", 0.6431, 0.4746, 0.6675], ["Zr", 0.2019, 0.449, 0.6781], ["O", 0.1703, 0.3214, 0.6405], ["O", 0.2631, 0.1577, 0.7871], ["O", 0.6336, 0.7986, 0.6449], ["Zr", 0.3888, 0.1723, 0.717], ["Si", 0.9079, 0.054, 0.9402], ["N", 0.4903, 0.4651, 0.7796], ["Si", 0.9273, 0.2428, 0.8904], ["N", 0.9971, 0.8548, 0.8105], ["O", 0.3808, 0.3735, 0.9148], ["O", 0.3065, 0.1701, 0.6442], ["O", 0.845, 0.2955, 0.9116]]}, "definitions": "The barrier for holes is the channel's valence edge less the insulator's, and that for electrons is the insulator's conduction edge less the channel's. By our own rule, the glass's valence edge passes over one filled level for every 20 anions, which in oxides usually puts it 0.2 to 0.7 eV under the highest, and with nitrogen can put it further. Its conduction edge passes over up to as many empty levels that are spread over fewer than ten atoms.", "run_times": ["r²SCAN and HSE06 on the channel's crystal (4 atoms): 11 s on 16 vCPUs (Intel Xeon).", "melt, quench and vibrations of the glass with PET-MAD, 6 runs (107 atoms): 1,983 to 2,077 s each on 4 vCPUs (AMD EPYC).", "r²SCAN relaxation of the glass in the DFT code, 6 runs (107 atoms): 164 to 730 s each on 16 vCPUs (AMD EPYC, Intel Xeon).", "levels of the glass in the DFT code, once with HSE06 and twice with dielectric-dependent PBE0, 6 runs (107 atoms): 337 to 569 s each on 16 vCPUs (Intel Xeon).", "melt and quench of the insulator on the channel with PET-MAD, 10 runs (289 atoms): 852 to 2,166 s each on 16 vCPUs (AMD EPYC, Intel Xeon).", "r²SCAN relaxation of the stack in the DFT code, 10 runs (379 atoms): 428 to 929 s each on 16 vCPUs (Intel Xeon)."]}